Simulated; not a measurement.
{"formula": "IrCl6F2", "space_group": "P2_1/c", "property": "effective masses", "method": {"name": "r²SCAN+rVV10 without spin–orbit coupling or phonons, as the bare bands' conductivity masses, averaged over each edge's carriers at 300 K", "program": "The DFT code and BoltzTraP2 26.3.1"}, "notes": ["A carrier's mass is the harmonic mean over directions.", "The distance to the next band is the least at one k-point, among the states within 0.1 eV of the edge.", "Spin–orbit coupling on its heavy atoms can change the masses markedly.", "The moments are held in their order, which a real crystal may have lost at 300 K. Another order, even of nearly the same energy, can halve or double a heavy mass.", "Values are capped at 50 mₑ. A heavier mass is only rough, and the interpolation's noise can make it far too light.", "The remaining notes are on the crystal's structure and ground state.", "DFT overbinds the Cl₃⁻ ion. In our test of the free ion, Cl⁻ and Cl₂ bind by 1.07 eV in CCSD(T), but by 1.50 in r²SCAN and 1.29 in HSE06. So a crystal that holds it can seem more stable than it is, by about that difference for each ion. In our tests on three salts of Br₃⁻ and I₃⁻, which are measured from the solid halogens, r²SCAN and HSE06 differed by under 0.1 eV, against 0.6 to 0.7 for those of F₃⁻.", "Without a U, the gap in r²SCAN+rVV10 of a compound with moments on an open d shell can be several times too narrow.", "The magnetic orders were compared without spin–orbit coupling, which is strong on Ir, and can change which is lowest.", "r²SCAN+rVV10 can choose the wrong magnetic order, or give one to a crystal that really has none."], "caution": "Some of these results are doubtful; see the notes after them.", "values": {"electron_mass_mₑ": 6.7, "electron_masses_by_direction_mₑ": {"at 21° from the normal to the bc plane": 2.9, "along b": 10, "at 7° from [10−1]": "over 50"}, "electron_mass_within_layers_mₑ": 4.6, "electron_density_of_states_mass_mₑ": 13, "effective_density_of_conduction_states_at_300_K_per_cm3": 1.2e+21, "distance_to_the_next_conduction_band_of_its_spin_eV": 0.0, "hole_mass_mₑ": 4.6, "hole_masses_by_direction_mₑ": {"at 22° from [101]": 1.9, "along b": 9.5, "at 2° from [10−1]": 28}, "hole_mass_within_layers_mₑ": 3.2, "hole_density_of_states_mass_mₑ": 5.9, "effective_density_of_valence_states_at_300_K_per_cm3": 3.6e+20, "distance_to_the_next_valence_band_of_its_spin_eV": 0.0}, "structure": {"cell": {"a": 6.623, "b": 6.679, "c": 9.296, "beta": 109.33}, "sites": [["Ir", "2a", 0, 0, 0], ["Cl", "4e", 0.1828, 0.1992, 0.5231], ["Cl", "4e", 0.2972, 0.6833, 0.5032], ["Cl", "4e", 0.4263, 0.1813, 0.7473], ["F", "4e", 0.075, 0.5263, 0.7164]], "relaxed_in": "r²SCAN+rVV10", "starting_structure": "a calculated one from the Alexandria database"}, "ground_state": {"method": "r²SCAN+rVV10", "program": "dft", "energy_above_hull_meV_per_atom": 54, "magnetic_order": "antiferromagnetic", "kind_of_order_is_decided_in_this_method": false}, "notes_on_the_results": {"notes": ["Electrons: 2.94 mₑ at 21° from the normal to the bc plane, 10.2 along b and 150 at 7° from [10−1], with a harmonic mean of 6.74. Within the layers the mass runs from 2.94 mₑ at 21° from the normal to the bc plane to 10.2 along b, with a harmonic mean of 4.56. Their density-of-states mass, with all bands and valleys, is 12.9 mₑ. At the edge's own wavevector, the next band of its spin lies 0.02 eV higher. Among the states within 0.1 eV of the edge, that vertical distance falls to zero.", "The gap of these bands, 0.40 eV, is well under HSE06's, 1.67, so their edges may be other states than the real ones, or have other shapes.", "The magnetic cell is twice as large as the crystal's primitive cell. That folds the bands, so the next band can be the same one, brought from another wavevector.", "The remaining notes are on the crystal's structure and ground state.", "The magnetic order is undecided, since the lowest states are too close to rank with confidence.", "The gap depends on the order: in r²SCAN+rVV10 and on the same k-points, another state, with a net moment of 1.0 μB per formula unit, has a gap that is 0.09 eV narrower.", "The ground state's band edges weren't searched for again with spin–orbit coupling, so its gap with that may be too wide."], "on_the_method": {"known_error": "We have no test on magnets or on bands as narrow as its electrons' and holes', whose masses depend strongly on the functional, and whose real carriers often hop as small polarons."}}, "run_times": {"this_property": ["r²SCAN+rVV10 single point with band energies, 9 runs (36 atoms, 48 k-points, spin-polarised): from 14 s (bands at 1 k-point) to 4.2 min (bands at 270 k-points) on 16 vCPUs, summing to 20 min.", "BoltzTraP2, band interpolation and Boltzmann transport (36 atoms, 20 bands, 546 irreducible k-points): 18 s on 4 vCPUs (AMD EPYC).", "Together these used 5.4 vCPU-hours."]}}